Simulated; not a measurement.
{"formula": "NbVCoPt", "space_group": "Pmmm", "property": "magnetic ordering temperature, exchange couplings and magnons", "method": {"name": "r²SCAN linear response, with a classical Monte Carlo", "program": "The DFT code and UppASD 6.0.2"}, "notes": ["The spins are turned slightly, with all the electrons free to relax, and the energy is mapped on E = −Σ J e·e over pairs of unit vectors, so a positive J favours parallel spins.", "The model leaves out anisotropy, which can hold a collinear order against a small gain.", "The Curie–Weiss temperature is much rougher than an ordering temperature, and can have the wrong sign where couplings compete.", "A coupling's neighbours are the number of such pairs that an atom of its first site has, on average.", "The values leave out spin–orbit coupling.", "The remaining notes are on the crystal's structure and ground state.", "r²SCAN puts the magnetic metals Cr, Fe and Co too low in energy beside many of their compounds, so one that has been made can seem unstable, most of all where that element is among its competing phases.", "r²SCAN can give a metal moments that are too large, or that the real one lacks, and can choose the wrong order."], "caution": "Some of these results are doubtful; see the notes after them.", "values": {"neel_temperature_K": null, "mean_field_temperature_K": null, "curie_weiss_temperature_K": -326, "model_keeps_the_order": false, "magnon_bandwidth_meV": null, "mean_spins_with_what_they_induce_μB": {"V": 1.02, "Co": 1.01}, "chief_couplings": [{"pair": "V–Co", "distance_Å": 2.74, "neighbours": 4, "spins": "half opposed", "J_meV": -1.9}, {"pair": "V–Co", "distance_Å": 4.68, "neighbours": 8, "spins": "half opposed", "J_meV": -2.4}, {"pair": "V–V", "distance_Å": 3.8, "neighbours": 2, "spins": "parallel", "J_meV": -1.3}, {"pair": "V–V", "distance_Å": 3.83, "neighbours": 2, "spins": "opposed", "J_meV": -0.6}, {"pair": "V–V", "distance_Å": 3.91, "neighbours": 2, "spins": "opposed", "J_meV": -2.6}, {"pair": "V–V", "distance_Å": 5.45, "neighbours": 4, "spins": "opposed", "J_meV": -15.3}, {"pair": "Co–Co", "distance_Å": 3.8, "neighbours": 2, "spins": "parallel", "J_meV": 17.9}, {"pair": "Co–Co", "distance_Å": 3.83, "neighbours": 2, "spins": "opposed", "J_meV": -33.6}, {"pair": "Co–Co", "distance_Å": 3.91, "neighbours": 2, "spins": "opposed", "J_meV": 6.5}, {"pair": "Co–Co", "distance_Å": 5.45, "neighbours": 4, "spins": "opposed", "J_meV": -8.5}]}, "structure": {"cell": {"a": 3.798, "b": 3.835, "c": 3.911}, "sites": [["Nb", "1a", 0, 0, 0], ["V", "1d", 0.5, 0, 0.5], ["Co", "1f", 0.5, 0.5, 0], ["Pt", "1g", 0, 0.5, 0.5]], "relaxed_in": "r²SCAN", "starting_structure": "a calculated one from the Alexandria database"}, "ground_state": {"method": "r²SCAN", "program": "dft", "energy_above_hull_meV_per_atom": 86, "magnetic_order": "antiferromagnetic"}, "notes_on_the_results": {"notes": ["In this calculation it is a metal.", "All of one atom's couplings add up to: V +65.2, Co +114 meV. In such a sum each counts as positive where it favours this order. The model fades them out between 12 and 24 Å, and each sum is of the faded ones, though the chief couplings are given whole. In the model, parallel spins lie 87 meV per spin above this order, with the structure held.", "Cooled in UppASD, the model ends in another collinear order, 1.1 meV per spin below this order. That gain is 2.4% of the cooled state's energy. In that state the V–Co pairs at 4.68 Å that are opposed in this order have a mean cosine of 0.00, and the Co–Co pairs at 5.45 Å that are opposed in this order have a mean cosine of 0.00.", "In a classical Monte Carlo (UppASD) the cooled state orders at 253 K, against 462 K in mean field. Since that state isn't the collinear order that was calculated, neither of its temperatures is given as a value. Couplings from small turns may not hold so far from the calculated order, so they suggest only that turning some spins would lower it. Moments this small change their size as they turn, which the model leaves out, so the temperatures may be wrong by a factor of two or more.", "The response is on a k-mesh of 900 points, with a smearing of 0.1 eV.", "A metal's distant couplings converge slowly. In our test on 142 metals of up to 16 atoms, by the force theorem, a k-mesh 1.5 times as fine, with the couplings faded out by 36 Å, changed the mean-field temperature by a median 1%. It changed those stiffnesses and magnon speeds that we would give as values by a median 3%, and one in ten by over 14%, and it reversed the order's stability against small turns in 9 of the metals.", "The remaining notes are on the crystal's structure and ground state.", "In its magnetic order, a distortion strains the crystal by up to 0.2%, which is averaged out in the structure that is given."]}, "run_times": {"this_property": ["r²SCAN single point (8 atoms, 128 k-points, spin-polarised, light settings): 31 s on 4 vCPUs (Intel Xeon).", "r²SCAN single point with exchange couplings (8 atoms, 900 k-points, spin-polarised): 25 min on 16 vCPUs (Intel Xeon).", "UppASD, classical Heisenberg Monte Carlo temperature scan with the model's ground state (4 spins and 4,088 couplings per cell, supercells of some thousands of spins): 9.9 min on 4 vCPUs (Intel Xeon).", "Together these used 7.4 vCPU-hours."]}}